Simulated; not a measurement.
{"series": "Ru adatoms on W(110), with a solute in a quarter of its top layer", "what_changes": "the solute", "about": "These values are gathered from the members' own records, and the series may have further members that aren't given here. A pair of members is compared in the methods that have both. The methods disagree on it if two put it in opposite orders, each by more than any stated margin, and it's otherwise too close to tell if one is within that margin. Signs are counted likewise. A percentage is null where the mean size is within the margin. Agreement between methods doesn't show that they're right.", "quantities": [{"quantity": "barrier for hopping, in the easiest direction, in eV", "methods_and_checks": [{"for": ["none"], "about": "Plane-wave PAW in the DFT code. Sites and paths were searched on a learned potential that was corrected to each member's first method, and were converged in every semilocal one, while any hybrid's values are single points. A barrier for hopping is the highest saddle on the lowest route that was found from the adatom's lowest site to a copy of it, less that site's energy. On flat faces, mostly of metals, r²SCAN+rVV10's barriers have a median error of 26% against 87 measurements, which misses our mark of 20%."}, {"for": ["Mg", "Al", "Si", "Ti", "Cr", "Mn", "Co", "Ni", "Cu", "Zn", "Ga", "Ge", "Zr", "Mo", "Ru", "Pd", "Ag", "In", "Sn", "Sb", "Ta", "Ir", "Pt", "Au", "Pb"], "about": "Plane-wave PAW in the DFT code. Sites and paths were searched on a learned potential that was corrected to each member's first method, and were converged in every semilocal one, while any hybrid's values are single points. A barrier for hopping is the highest saddle on the lowest route that was found from the adatom's lowest site to a copy of it, less that site's energy. On flat faces, mostly of metals, r²SCAN+rVV10's barriers have a median error of 26% against 87 measurements, which misses our mark of 20%. No strained, capped, alloyed or partly covered metal was among them."}], "members": [{"member": "none", "r²SCAN+rVV10": 0.876, "PBEsol": 0.876, "RPBE": 0.814}, {"member": "Mg", "r²SCAN+rVV10": 2.1, "PBEsol": 2.111, "RPBE": 1.956}, {"member": "Al", "r²SCAN+rVV10": 1.201, "PBEsol": 1.234, "RPBE": 1.13}, {"member": "Si", "r²SCAN+rVV10": 1.131, "PBEsol": 1.13, "RPBE": 1.017}, {"member": "Ti", "r²SCAN+rVV10": 1.126, "PBEsol": 1.118, "RPBE": 1.092}, {"member": "Cr", "note": "Its own record lists a doubt.", "PBEsol": 1.14, "r²SCAN+rVV10": 0.858, "RPBE": 0.927}, {"member": "Mn", "PBEsol": 0.921, "r²SCAN+rVV10": 1.048, "RPBE": 0.822}, {"member": "Co", "note": "Its own record lists a doubt.", "PBEsol": 0.999, "r²SCAN+rVV10": 0.941, "RPBE": 0.87}, {"member": "Ni", "r²SCAN+rVV10": 0.924, "PBEsol": 0.951, "RPBE": 0.903}, {"member": "Cu", "r²SCAN+rVV10": 1.234, "PBEsol": 1.219, "RPBE": 1.278}, {"member": "Zn", "r²SCAN+rVV10": 1.497, "PBEsol": 1.491, "RPBE": 1.507}, {"member": "Ga", "r²SCAN+rVV10": 1.193, "PBEsol": 1.216, "RPBE": 1.173}, {"member": "Ge", "r²SCAN+rVV10": 0.835, "PBEsol": 0.869, "RPBE": 0.803}, {"member": "Zr", "r²SCAN+rVV10": 1.86, "PBEsol": 1.813, "RPBE": 1.7}, {"member": "Mo", "r²SCAN+rVV10": 1.004, "PBEsol": 0.974, "RPBE": 0.93}, {"member": "Ru", "r²SCAN+rVV10": 1.006, "PBEsol": 0.999, "RPBE": 0.993}, {"member": "Pd", "note": "Its own record lists a doubt.", "r²SCAN+rVV10": 1.488, "PBEsol": 1.464, "RPBE": 1.472}, {"member": "Ag", "r²SCAN+rVV10": 2.115, "PBEsol": 2.123, "RPBE": 2.073}, {"member": "In", "r²SCAN+rVV10": 1.839, "PBEsol": 1.842, "RPBE": 1.7}, {"member": "Sn", "r²SCAN+rVV10": 1.511, "PBEsol": 1.498, "RPBE": 1.369}, {"member": "Sb", "note": "Its own record lists a doubt, and the adatom is only metastable on the surface. A rearranged structure has an adsorption energy of -8.18 eV in r²SCAN+rVV10.", "r²SCAN+rVV10": 1.355, "PBEsol": 1.287, "RPBE": 1.199}, {"member": "Ta", "r²SCAN+rVV10": 1.205, "PBEsol": 1.189, "RPBE": 1.122}, {"member": "Ir", "r²SCAN+rVV10": 0.972, "PBEsol": 1.017, "RPBE": 0.974}, {"member": "Pt", "r²SCAN+rVV10": 1.202, "PBEsol": 1.299, "RPBE": 1.254}, {"member": "Au", "note": "Its own record lists a doubt, and the adatom is only metastable on the surface. A rearranged structure has an adsorption energy of -7.68 eV in r²SCAN+rVV10.", "r²SCAN+rVV10": 1.783, "PBEsol": 1.741, "RPBE": 1.606}, {"member": "Pb", "note": "Its own record lists a doubt, and the adatom is only metastable on the surface. A rearranged structure has an adsorption energy of -7.72 eV in r²SCAN+rVV10.", "r²SCAN+rVV10": 1.552, "PBEsol": 1.558, "RPBE": 1.412}], "agreement": {"margin": 0.02, "all methods": {"on_each_member's_sign": {"agree": 26, "disagree": 0}, "on_each_pair's_order": {"agree": 282, "disagree": 22, "too_close_to_tell": 21}}, "PBEsol against r²SCAN+rVV10": {"on_each_member's_sign": {"agree": 26, "disagree": 0}, "on_each_pair's_order": {"agree": 288, "disagree": 16, "too_close_to_tell": 21}, "mean_difference": 0.00858, "mean_absolute_difference_as_percent_of_the_mean_size": 3.0, "mean_absolute_difference_in_changes_between_members_as_percent_of_their_mean_size": 15.2}, "RPBE against r²SCAN+rVV10": {"on_each_member's_sign": {"agree": 26, "disagree": 0}, "on_each_pair's_order": {"agree": 292, "disagree": 14, "too_close_to_tell": 19}, "mean_difference": -0.0677, "mean_absolute_difference_as_percent_of_the_mean_size": 6.2, "mean_absolute_difference_in_changes_between_members_as_percent_of_their_mean_size": 20.7}}}, {"quantity": "adsorption energy, in eV", "methods_and_checks": ["Plane-wave PAW in the DFT code. Sites and paths were searched on a learned potential that was corrected to each member's first method, and were converged in every semilocal one, while any hybrid's values are single points. An adsorption energy is from the clean slab and the free atom, and is negative where the atom binds. Against 26 measured adsorption energies of metal atoms, nearly all on metals, r²SCAN+rVV10's median error is 26% (0.53 eV; always guessing the measured median gives 15%), and it binds too strongly in 21. That misses our mark of 10%."], "members": [{"member": "none", "r²SCAN+rVV10": -6.701, "PBEsol": -7.64, "RPBE": -6.224}, {"member": "Mg", "r²SCAN+rVV10": -6.774, "PBEsol": -7.743, "RPBE": -6.334}, {"member": "Al", "r²SCAN+rVV10": -6.302, "PBEsol": -7.289, "RPBE": -5.87}, {"member": "Si", "r²SCAN+rVV10": -6.329, "PBEsol": -7.33, "RPBE": -5.891}, {"member": "Ti", "r²SCAN+rVV10": -6.785, "PBEsol": -7.68, "RPBE": -6.306}, {"member": "Cr", "note": "Its own record lists a doubt.", "PBEsol": -7.779, "r²SCAN+rVV10": -6.625, "RPBE": -6.235}, {"member": "Mn", "PBEsol": -7.562, "r²SCAN+rVV10": -6.638, "RPBE": -6.145}, {"member": "Co", "note": "Its own record lists a doubt.", "PBEsol": -7.559, "r²SCAN+rVV10": -6.668, "RPBE": -6.124}, {"member": "Ni", "r²SCAN+rVV10": -6.621, "PBEsol": -7.569, "RPBE": -6.149}, {"member": "Cu", "r²SCAN+rVV10": -6.669, "PBEsol": -7.577, "RPBE": -6.192}, {"member": "Zn", "r²SCAN+rVV10": -6.503, "PBEsol": -7.454, "RPBE": -6.056}, {"member": "Ga", "r²SCAN+rVV10": -6.067, "PBEsol": -7.062, "RPBE": -5.642}, {"member": "Ge", "r²SCAN+rVV10": -5.798, "PBEsol": -6.814, "RPBE": -5.372}, {"member": "Zr", "r²SCAN+rVV10": -6.714, "PBEsol": -7.619, "RPBE": -6.234}, {"member": "Mo", "r²SCAN+rVV10": -6.671, "PBEsol": -7.595, "RPBE": -6.19}, {"member": "Ru", "r²SCAN+rVV10": -6.553, "PBEsol": -7.465, "RPBE": -6.063}, {"member": "Pd", "note": "Its own record lists a doubt.", "r²SCAN+rVV10": -6.558, "PBEsol": -7.487, "RPBE": -6.082}, {"member": "Ag", "r²SCAN+rVV10": -6.746, "PBEsol": -7.657, "RPBE": -6.258}, {"member": "In", "r²SCAN+rVV10": -6.066, "PBEsol": -7.068, "RPBE": -5.654}, {"member": "Sn", "r²SCAN+rVV10": -5.681, "PBEsol": -6.671, "RPBE": -5.269}, {"member": "Sb", "note": "Its own record lists a doubt, and the adatom is only metastable on the surface. A rearranged structure has an adsorption energy of -8.18 eV in r²SCAN+rVV10.", "r²SCAN+rVV10": -5.809, "PBEsol": -6.725, "RPBE": -5.344}, {"member": "Ta", "r²SCAN+rVV10": -6.734, "PBEsol": -7.647, "RPBE": -6.266}, {"member": "Ir", "r²SCAN+rVV10": -6.479, "PBEsol": -7.4, "RPBE": -5.984}, {"member": "Pt", "r²SCAN+rVV10": -6.413, "PBEsol": -7.459, "RPBE": -6.02}, {"member": "Au", "note": "Its own record lists a doubt, and the adatom is only metastable on the surface. A rearranged structure has an adsorption energy of -7.68 eV in r²SCAN+rVV10.", "r²SCAN+rVV10": -6.551, "PBEsol": -7.495, "RPBE": -6.082}, {"member": "Pb", "note": "Its own record lists a doubt, and the adatom is only metastable on the surface. A rearranged structure has an adsorption energy of -7.72 eV in r²SCAN+rVV10.", "r²SCAN+rVV10": -5.617, "PBEsol": -6.629, "RPBE": -5.245}, {"member": "Bi", "note": "Its own record lists a doubt, and the adatom is only metastable on the surface. A rearranged structure has an adsorption energy of -8.45 eV in r²SCAN+rVV10.", "r²SCAN+rVV10": -5.59, "PBEsol": -6.531, "RPBE": -5.159}], "agreement": {"margin": 0.02, "all methods": {"on_each_member's_sign": {"agree": 27, "disagree": 0}, "on_each_pair's_order": {"agree": 317, "disagree": 12, "too_close_to_tell": 22}}, "PBEsol against r²SCAN+rVV10": {"on_each_member's_sign": {"agree": 27, "disagree": 0}, "on_each_pair's_order": {"agree": 317, "disagree": 10, "too_close_to_tell": 24}, "mean_difference": -0.957, "mean_absolute_difference_as_percent_of_the_mean_size": 15.0, "mean_absolute_difference_in_changes_between_members_as_percent_of_their_mean_size": 14.5}, "RPBE against r²SCAN+rVV10": {"on_each_member's_sign": {"agree": 27, "disagree": 0}, "on_each_pair's_order": {"agree": 327, "disagree": 6, "too_close_to_tell": 18}, "mean_difference": 0.455, "mean_absolute_difference_as_percent_of_the_mean_size": 7.1, "mean_absolute_difference_in_changes_between_members_as_percent_of_their_mean_size": 10.5}}}, {"quantity": "barrier for exchange with a surface atom, in eV", "methods_and_checks": ["Plane-wave PAW in the DFT code. Sites and paths were searched on a learned potential that was corrected to each member's first method, and were converged in every semilocal one, while any hybrid's values are single points. In an exchange the adatom takes a surface atom's place, and that atom becomes the adatom. On flat faces, mostly of metals, r²SCAN+rVV10's barriers have a median error of 26% against 87 measurements, which misses our mark of 20%. No strained, capped, alloyed or partly covered metal was among them."], "members": [{"member": "Mg", "r²SCAN+rVV10": 2.04, "PBEsol": 1.997, "RPBE": 1.938}, {"member": "Si", "r²SCAN+rVV10": 0.575, "PBEsol": 0.541, "RPBE": 0.504}, {"member": "Co", "note": "Its own record lists a doubt.", "RPBE": 1.493}, {"member": "Ni", "r²SCAN+rVV10": 1.316, "PBEsol": 1.202, "RPBE": 1.298}, {"member": "Cu", "r²SCAN+rVV10": 1.191, "PBEsol": 1.065, "RPBE": 1.039}, {"member": "Ga", "r²SCAN+rVV10": 0.946, "PBEsol": 0.85, "RPBE": 0.901}, {"member": "Pd", "note": "Its own record lists a doubt.", "r²SCAN+rVV10": 1.525, "PBEsol": 1.646, "RPBE": 1.304}, {"member": "Ag", "r²SCAN+rVV10": 1.557, "PBEsol": 1.625, "RPBE": 1.309}, {"member": "In", "r²SCAN+rVV10": 2.08, "PBEsol": 2.093, "RPBE": 1.87}, {"member": "Sn", "r²SCAN+rVV10": 1.678, "PBEsol": 1.782, "RPBE": 1.519}, {"member": "Sb", "note": "Its own record lists a doubt, and the adatom is only metastable on the surface. A rearranged structure has an adsorption energy of -8.18 eV in r²SCAN+rVV10.", "r²SCAN+rVV10": 0.138, "PBEsol": 0.136, "RPBE": 0.119}, {"member": "Pt", "r²SCAN+rVV10": 1.017, "PBEsol": 1.038, "RPBE": 0.85}, {"member": "Au", "note": "Its own record lists a doubt, and the adatom is only metastable on the surface. A rearranged structure has an adsorption energy of -7.68 eV in r²SCAN+rVV10.", "r²SCAN+rVV10": 0.903, "PBEsol": 0.899, "RPBE": 0.782}, {"member": "Pb", "note": "Its own record lists a doubt, and the adatom is only metastable on the surface. A rearranged structure has an adsorption energy of -7.72 eV in r²SCAN+rVV10.", "r²SCAN+rVV10": 1.232, "PBEsol": 1.376, "RPBE": 1.106}], "agreement": {"margin": 0.02, "all methods": {"on_each_member's_sign": {"agree": 13, "disagree": 0}, "on_each_pair's_order": {"agree": 71, "disagree": 5, "too_close_to_tell": 2}}, "r²SCAN+rVV10 against RPBE": {"on_each_member's_sign": {"agree": 13, "disagree": 0}, "on_each_pair's_order": {"agree": 73, "disagree": 2, "too_close_to_tell": 3}, "mean_difference": 0.128, "mean_absolute_difference_as_percent_of_the_mean_size": 11.4, "mean_absolute_difference_in_changes_between_members_as_percent_of_their_mean_size": 15.1}, "PBEsol against RPBE": {"on_each_member's_sign": {"agree": 13, "disagree": 0}, "on_each_pair's_order": {"agree": 71, "disagree": 4, "too_close_to_tell": 3}, "mean_difference": 0.132, "mean_absolute_difference_as_percent_of_the_mean_size": 13.8, "mean_absolute_difference_in_changes_between_members_as_percent_of_their_mean_size": 28.9}}}]}